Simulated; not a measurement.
{"formula": "Y6Sn2SbSe3", "space_group": "C2/m", "property": "plasma frequency and Fermi velocity", "method": {"name": "r²SCAN+rVV10", "program": "The DFT code and BoltzTraP2 26.3.1", "known_error": "In our tests on 28 metals, its plasma frequencies missed the measured ones by 13% in the median and were mostly too high, most of all in the magnets Fe and FeSn, at 1.7 and 2.6 times the measured."}, "notes": ["BoltzTraP2 interpolated the bands from 4483 irreducible k-points. The sums over the Fermi surface are at 300 K, without spin–orbit coupling. The plasma frequency is Drude's, unscreened. All electrons are taken to have one mean free path λ, which isn't calculated. Correlations that make electrons heavier are left out."], "structure": {"cell": {"a": 18.461, "b": 4.242, "c": 8.466, "beta": 103.04}, "sites": [["Y", "4i", 0.1657, 0, 0.5857], ["Y", "4i", 0.1687, 0, 0.0833], ["Y", "4i", 0.4992, 0, 0.7448], ["Sn", "4i", 0.3331, 0, 0.6666], ["Sb", "2a", 0, 0, 0], ["Se", "2c", 0, 0, 0.5], ["Se", "4i", 0.3347, 0, 0.1663]], "relaxed_in": "r²SCAN+rVV10", "starting_structure": "a calculated one from the Alexandria database"}, "values": {"plasma_frequency_eV": 3.13, "rms_fermi_velocity_1e5_m_per_s": 6.74, "resistivity_times_mean_free_path_1e-16_ohm_m2": 34.5, "lowest_plasma_frequency_eV": 2.99, "highest_plasma_frequency_eV": 3.21, "resistivity_times_mean_free_path_along_best_axis_1e-16_ohm_m2": 31.8, "resistivity_times_mean_free_path_along_worst_axis_1e-16_ohm_m2": 39.4}, "ground_state": {"method": "r²SCAN+rVV10", "program": "dft", "energy_above_hull_meV_per_atom": 23, "magnetic_order": "none"}, "notes_on_the_results": {"notes": ["The plasma frequency is 3.21 eV along b, 3.19 at 23° from the normal to the ab plane and 2.99 along [10−1], with a root mean square of 3.13. On their own k-mesh, these sums have 0.22 states per eV and atom at the Fermi level.", "The resistivity times λ is 31.8 × 10⁻¹⁶ Ω m² along b, 33.3 at 17° from the normal to the ab plane and 39.4 at 17° from a, with a harmonic mean of 34.5."]}, "run_times": {"this_property": ["r²SCAN+rVV10 single point with band energies, 11 runs (12 atoms, 162 k-points): from 16 s (bands at 80 k-points) to 74 s (bands at 1,495 k-points) on 16 vCPUs (AMD EPYC), summing to 7.5 min.", "BoltzTraP2, band interpolation and Boltzmann transport, 4 runs (12 atoms, 5 bands): from 3 s (80 irreducible k-points) to 10 s (1,453 irreducible k-points) on 4 vCPUs (AMD EPYC), summing to 22 s.", "BoltzTraP2, band interpolation and Boltzmann transport (12 atoms, 5 bands, 4,483 irreducible k-points): 47 s on 32 vCPUs (AMD EPYC).", "Together these used 2.4 vCPU-hours."]}}